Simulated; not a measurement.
{"formula": "MgSb2O4", "space_group": "P4_2/mbc", "property": "point defect", "of": {"defect": "Mg on Sb's site"}, "method": {"name": "HSE06 supercell at one k-point, with the atoms held where r²SCAN left them after a search in PBEsol, and corrected for its size", "program": "VASP 6.6.1, with our DFT code for the band gap and the permittivities, and pydefect 0.10.1 for the correction", "known_error": "This sort of defect wasn't checked systematically, but donors' levels deeper than 0.1 eV were 0.3 eV from measured ones on average, and anion vacancies' 0.5 eV; it binds localised holes less deeply than our study in r²SCAN, by up to 2 eV in the widest gaps."}, "notes": ["Charges from +1 to −1 were calculated, in a supercell of 56 atoms whose images lie 10.4 Å apart. There, at one mean-value k-point, away from Γ, VASP relaxed seven defect structures with PBEsol, and then, with r²SCAN, the best at each charge that the defect held. A relaxation stops, often at its first step in the second functional, once it is predicted to gain under 4 meV more in the first or 8 meV in the second, and that gain is counted. One that runs out of steps may have up to 50 meV left. The size correction (after Kumagai and Oba) uses a static permittivity of 8.3 to 10.5 by axis.", "Only the nearest neighbours are listed, so longer bonds may be left out.", "The remaining notes are on the crystal's structure and ground state.", "The gap in r²SCAN is typically 20 to 30% too narrow, by our tests."], "caution": "Some of these results are doubtful; see the notes after them.", "structure": {"cell": {"a": 8.506, "c": 5.957}, "sites": [["Mg", "4d", 0, 0.5, 0.25], ["Sb", "8h", 0.1651, 0.1751, 0], ["O", "8g", 0.1773, 0.6773, 0.25], ["O", "8h", 0.1341, 0.4002, 0]], "relaxed_in": "r²SCAN", "starting_structure": "a calculated one from the Materials Project"}, "values": {"host_band_gap_eV": 3.42, "stable_charges": [0, -1], "further_charges_may_be_stable": true, "transition_levels": [{"charges": "0/-1", "above_valence_band_eV": 0.81, "below_conduction_band_eV": 2.62}]}, "ground_state": {"method": "r²SCAN", "program": "our DFT code", "energy_above_hull_meV_per_atom": 0, "magnetic_order": "none"}, "notes_on_the_results": {"notes": ["VASP then ran HSE06 on two of the defect's structures and on the perfect cell, with the atoms held. Those are the states that were stable in r²SCAN or might become so, and the hybrid hasn't tested any other charge. The valence-band top is the perfect cell's highest level, moved by r²SCAN's step from its k-point to the true top, and the gap of 3.4 eV is HSE06's by our DFT code. These values leave out spin–orbit coupling, which narrows the ground state's gap by 0.02 eV.", "As the Fermi level rises through the gap, the defect's charge goes from 0 to −1. (0/−1) lies 0.81 eV above the valence-band top and 2.62 eV below the conduction-band bottom. No positive state was found to be stable in the gap (but no starting structure put a second hole into the first one's distortion).", "Counting from the valence-band top, the study from r²SCAN's energies, in the same gap, has (0/−1) at 1.18 eV. That study's energy at a charge of 0 isn't plain r²SCAN's, whose self-interaction tends to spread a carrier. The trapped hole's energy is taken from its orbital, as calculated in the same structure without that carrier.", "At a charge of −1, it has 3 O at 1.89 Å, where Sb had 3 O at 1.93 to 2.00 Å, and lies 0.6 Å off the site. At a charge of 0, with one unpaired electron and 81% of the atoms' spin on two O and one Sb, it has 3 O at 1.89 to 1.93 Å, where Sb had 3 O at 1.93 to 2.00 Å, and lies 0.7 Å off the site.", "With self-interaction taken out, the study in r²SCAN traps a hole 1.18 eV from the valence-band top, at a charge of 0. Methods can differ by half an eV or more on such a carrier, even on one structure.", "HSE06 often makes so wide a gap too narrow, by a few tenths of an eV or, in the widest, by over 2 eV, so levels may lie further from one edge or both than is given, and one just inside the true gap may be missed."]}, "run_times": {"this_property": ["Our DFT code, r²SCAN single point (28 atoms, 24 k-points): 15 s on 4 vCPUs (Intel Xeon Platinum 8175M).", "Our DFT code, HSE06 single point (28 atoms, 36 k-points): 1.9 min on 16 vCPUs (AMD EPYC).", "Our DFT code, r²SCAN single point with band energies (28 atoms, 54 k-points, bands at 4 k-points): 14 s on 4 vCPUs (Intel Xeon 6975P-C).", "Our DFT code, r²SCAN DFPT Γ-point phonons, permittivity and Born charges with their ground state (28 atoms, 54 k-points, further k-points of its own for the field's response): 5.7 min on 4 vCPUs (AMD EPYC 9R45).", "pydefect, finite-size charge corrections, 11 runs: 2 to 4 s each on 4 vCPUs, summing to 29 s.", "Its runs, timed or not, include those on the perfect crystal, and the semilocal search for the defect's structures."]}}